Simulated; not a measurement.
{"formula": "MnFeGa", "space_group": "Pnma", "property": "orbital make-up of the electronic states", "method": {"name": "r²SCAN, with Löwdin's projections of the states", "program": "our DFT code", "known_error": "In our tests on 61 crystals, our DFT code and VASP agreed within 0.05 eV on a centre and 1 point on a share nine times in ten, but another choice of orbitals often changes a share by 10 to 60% of itself, and typically moves a centre by 0.1 eV, or by 0.3 for an early metal's d and 0.7 for a metal's p."}, "notes": ["Our DFT code projects the states on free atoms' orbitals, made orthogonal by Löwdin's method, and our own script averages over energy, so counts and shares are approximate.", "A shell's centre is the mean energy of the middle 80% of its filled states, over all its element's atoms, and its marks are the means around their 10% and 90% points. Its count includes its share of the bonds, so a formally empty shell has one too.", "Energies are from the Fermi level, and states are counted down to −12 eV, or −17 for Ga 4s and Ga 4p. A shell may have gaps between its marks, so its centre is a mean and needn't be a level. Weight in a distant band can pull a mark far out, and the centre too.", "Densities of states are of both spins, and are converged to about 5%, except beside narrow peaks and in dips. Those at the Fermi level are averaged over about 0.1 eV, so beside a steep edge they take in its tail.", "The rest of the states lies in shells that aren't named, such as most elements' outer s, or in no orbital, as between the atoms. Most metals' empty p shells aren't projected on, so their neighbours' counts and shares take in part of that weight.", "The remaining notes are on the crystal's structure and ground state.", "r²SCAN puts the magnetic metals Cr, Fe and Co too low in energy beside many of their compounds, so one that has been made can seem unstable, most of all where that element is among its competing phases.", "r²SCAN can give a metal moments that are too large, or that the real one lacks, and can choose the wrong order.", "r²SCAN's large moments on Mn made several metals' volumes over 5% too large in our tests."], "caution": "The crystal's structure or ground state is in some doubt; see the notes after the results.", "values": {"filled_shells": {"Mn 3d": {"electrons_per_atom": 5.6, "centre_eV": -2.8, "lower_mark_eV": -4.4, "upper_mark_eV": -0.9}, "Fe 3d": {"electrons_per_atom": 6.9, "centre_eV": -2.14, "lower_mark_eV": -4.1, "upper_mark_eV": -0.6}, "Ga 4s": {"electrons_per_atom": 1.3, "centre_eV": -7.23, "lower_mark_eV": -9.4, "upper_mark_eV": -2.9}, "Ga 4p": {"electrons_per_atom": 2.7, "centre_eV": -3.47, "lower_mark_eV": -6.8, "upper_mark_eV": -0.9}}, "states_at_the_fermi_level_per_eV_per_atom": 0.51, "mean_states_per_eV_per_atom_in_ranges_from_the_fermi_level": {"−1.5 to 0 eV": 0.9, "−0.3 to 0 eV": 0.65, "0 to 0.3 eV": 0.51, "0 to 1.5 eV": 0.54}, "shares_at_the_fermi_level_percent": {"Fe 3d": 47, "Mn 3d": 29, "Ga 4p": 15, "Ga 4s": 2, "the rest": 7}, "states_at_the_fermi_level_per_eV_per_atom_of_its_element": {"Mn 3d": 0.44, "Fe 3d": 0.72, "Ga 4s": 0.036, "Ga 4p": 0.24}}, "structure": {"cell": {"a": 5.172, "b": 4.162, "c": 7.314}, "sites": [["Mn", "4c", 0.0086, 0.25, 0.2395], ["Fe", "4c", 0.2076, 0.25, 0.9153], ["Ga", "4c", 0.22, 0.25, 0.5833]], "relaxed_in": "r²SCAN", "starting_structure": "a calculated one from the Alexandria database"}, "ground_state": {"method": "r²SCAN", "program": "our DFT code", "energy_above_hull_meV_per_atom": 68, "magnetic_order": "antiferromagnetic"}, "notes_on_the_results": {"notes": ["Within 1.5 eV of the Fermi level the density of states, per eV and atom and averaged over about 0.1 eV, is highest (1.43) at −0.65 eV. Within 1.5 eV of the Fermi level it is lowest (0.34) at +0.45 eV.", "The remaining notes are on the crystal's structure and ground state.", "Another structure of this formula, one from OQMD in space group Pnma too but with its atoms arranged differently, lies 55 meV per atom below the crystal."]}, "run_times": {"this_property": ["Our DFT code, r²SCAN single point with density of states (12 atoms, 315 k-points, 1,872-point k-mesh for the density of states, spin-polarised): 3.1 min on 16 vCPUs (Intel Xeon)."]}}